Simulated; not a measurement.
{"series": "Ni(iPr-amd)* (iPr-amd is N,N'-diisopropylacetamidinate, C8H17N2), on the clean faces of conductors", "what_changes": "the face", "about": "These values are gathered from the members' own records, and the series may have further members that aren't given here. A pair of members is compared in the methods that have both. The methods disagree on it if two put it in opposite orders, each by more than any stated margin, and it's otherwise too close to tell if one is within that margin. Signs are counted likewise. A percentage is null where the mean size is within the margin. Agreement between methods doesn't show that they're right.", "quantities": [{"quantity": "the energy of Ni(solid) + 8 CH4(g) + 2 NH3(g) → Ni(iPr-amd)* + 10.5 H2(g), in eV", "methods_and_checks": ["Plane-wave PAW DFT. rev-vdW-DF2 made the structures and vibrations, from starts that learned potentials proposed, and r²SCAN+rVV10, optB88-vdW and RPBE are single points on those structures. optB88-vdW is close kin to rev-vdW-DF2, so their agreement shows little, and RPBE has no dispersion, so it binds large fragments too weakly. A star marks what is adsorbed. Each fragment is alone in its cell on a clean face, where a film that grows is crowded and rough. Energies are electronic, with no zero-point energy unless they say so. Against 9 binding energies of H, O and small molecules on Ru, Rh and Ir, derived from measurements, the mean absolute error was 0.33 eV (29% of the mean size) in rev-vdW-DF2, 0.49 (43%) in r²SCAN+rVV10, 0.33 (29%) in optB88-vdW and 0.29 (25%) in RPBE. In rev-vdW-DF2, all of them were too strong. RPBE's error is mostly that of NH₃ and two alkanes, which it binds too weakly or not at all. In rev-vdW-DF2, 7 differences between them of over 0.2 eV (0.61 on average) were 25% off, and 100% had the right sign. So rev-vdW-DF2 missed our pass mark (0.2 eV and 25%, with differences under 50% off and 85% right in sign). Trends between faces are barely tested. No measured case had a halogen, a precursor or a large ligand, or was on Mo or a compound. In all 26 whole reactions that were checked against tabulated enthalpies (of metal halides, carbonyls and RuO₄), all four methods put the way from the gaseous precursor to the film too far uphill, by a mean 1.6 to 1.9 eV a molecule (47% to 57% of the mean size). Their spread doesn't show this error, and how it's shared among the steps is unknown."], "members": [{"member": "NiAl(100)", "rev-vdW-DF2": 4.05, "r²SCAN+rVV10": 4.89, "optB88-vdW": 3.78, "RPBE": 7.57}, {"member": "NiAl(110)", "rev-vdW-DF2": 6.1, "r²SCAN+rVV10": 7.07, "optB88-vdW": 5.81, "RPBE": 9.0}, {"member": "NiSi(010)", "rev-vdW-DF2": 4.08, "r²SCAN+rVV10": 4.71, "optB88-vdW": 4.03}, {"member": "NiSi(111)", "rev-vdW-DF2": 4.15, "r²SCAN+rVV10": 4.86, "optB88-vdW": 3.96, "RPBE": 7.22}, {"member": "NiSi₂(111)", "rev-vdW-DF2": 4.59, "r²SCAN+rVV10": 5.32, "optB88-vdW": 4.43, "RPBE": 7.55}, {"member": "Ni₂Al₃(10-11)", "rev-vdW-DF2": 4.31, "r²SCAN+rVV10": 5.24, "optB88-vdW": 4.04, "RPBE": 7.38}, {"member": "δ-Ni₂Si(100)", "rev-vdW-DF2": 4.98, "r²SCAN+rVV10": 5.69, "optB88-vdW": 4.82, "RPBE": 8.54}]}]}